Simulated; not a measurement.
{"molecule": "MeN=CH2", "what": "How N-methylmethanimine ionises, takes up an electron and breaks into ions, in the gas", "formula": "C2H5N", "smiles": "C=NC", "about": "Each species is calculated as one molecule in vacuum, in its lowest form found. Molecules are chosen to fill series, and some have never been made.", "method": {"program": "PySCF 2.15.1, with density fitting. Our own code converges most of its orbitals, by direct minimisation, moves the atoms, and does some of its sums in a faster order.", "structures": "Relaxed in ωB97X-D3(BJ) and def2-TZVP (def2-SVP on C and H past 12 atoms), with core potentials beyond Kr, and with diffuse s and p functions for an anion. Differences of its forces gave the harmonic vibrations. Hirshfeld's charges and spins rest on spherical, spin-restricted Hartree–Fock atoms in their ground configurations, with fractional fillings.", "search": "A neutral's shapes, conformers and spins were searched with the learned potential OrbMol-v2, and then with DFT. Each ion was relaxed in its likely spins, first in def2-SVP, from the neutral's structure, from forms that the potential proposed and, with up to 8 atoms, from stretched and bent ones. It's the lowest form that any start reached, even if its bonds changed. Other isomers weren't searched for, and may lie lower.", "energies": "Differences of single points on those structures, with all electrons and scalar relativity (X2C), in x2c-TZVPPall with diffuse s, p and d functions (on H, x2c-TZVPall with a diffuse s). Each electronic state is the lowest found in ωB97X-D3(BJ), and the other methods start from it. Open shells are unrestricted, and so is a singlet where that was found to lower it. The main method is ωB97M-V, whose VV10 term is added after convergence, and B2GP-PLYP is a double hybrid. Each species has the spin that is lowest in ωB97M-V, unless all three other functionals put another lower. PBE0, and r²SCAN more so, tend to spread a hole or an extra electron too widely, which makes such ions too stable. An anion counts only if it holds its electron, in ωB97M-V and at its own structure, since the energy of one that doesn't depends on the basis.", "CCSD(T)": "On BHandHLYP's determinant of the same state, in x2c-QZVPPall with diffuse s to f functions (on H, x2c-TZVPPall with diffuse s and p). The empty orbitals are cut to the natural ones with fillings over about 10⁻⁴, and MP2 adds the rest. The valence is correlated, with the outer core of groups 1 to 12 and the filled d shell of groups 13 and 14. It isn't extrapolated to a complete basis.", "shared_terms": "Every method's value includes the same spin–orbit shift, from two-component X2C with Boettger's screening, in a split-valence basis, with 30% exact and 70% non-collinear Slater exchange, whose spin part is scaled where a transition metal's spin would otherwise change. In tests that scaling itself lowered a state by up to 0.14 eV (2% of an ionisation energy), and which states had it isn't recorded. The shift can also miss much of a degenerate level's lowering, which matters most in small radicals of heavy metals. Adiabatic values and thresholds are for 0 K, with the same unscaled zero-point energies. Vertical ones have none. An affinity is positive where the anion lies below the neutral.", "neutrals_whose_search_was_refined_in_PBE0-D3(BJ)_in_dft": ["MeN=CH2", "CH3"]}, "checks_against_measurements": ["On 58 measured vertical ionisation energies of main-group molecules (all closed-shell, and mostly halides, hydrides and organics), ωB97M-V is off by a mean of 0.14 eV (1.3%), which passes the limit of 3% that was set beforehand, as do its trends. Its mean signed error is -0.7%, and its largest is 0.64 eV. Its differences between related molecules are 8% off, and 123 of the 123 that are clearly not zero have the right sign. The other methods' mean errors are PBE0-D3(BJ) 2.6% on 58, r²SCAN-D4 3.9% on 58, B2GP-PLYP-D3(BJ) 1.5% on 58, CCSD(T) 0.8% on 57.", "On 34 measured adiabatic ionisation energies of main-group molecules (mostly small hydrides, halides and alkyls, and none of Ga, In, Sn or Zn), ωB97M-V is off by a mean of 0.16 eV (1.6%), which passes the limit of 3% that was set beforehand, as do its trends. Its mean signed error is -1.5%, and its largest is 0.49 eV. Its differences between related molecules are 6% off, and 62 of the 63 that are clearly not zero have the right sign. The other methods' mean errors are PBE0-D3(BJ) 2.0% on 52, r²SCAN-D4 2.6% on 52, B2GP-PLYP-D3(BJ) 1.4% on 52, CCSD(T) 0.7% on 52. Cases that ωB97M-V was probably fitted to don't count for it.", "On 16 measured thresholds of dissociative ionisation (of halomethanes, three hydrides and three carbonyls), ωB97M-V is off by a mean of 0.25 eV (2.1%), which passes the limit of 3% that was set beforehand, as do its trends. Its mean signed error is -2.1%, and its largest is 0.86 eV. Its differences between related molecules are 8% off, and 20 of the 21 that are clearly not zero have the right sign. The other methods' mean errors are PBE0-D3(BJ) 0.8% on 16, r²SCAN-D4 2.1% on 16, B2GP-PLYP-D3(BJ) 4.0% on 16, CCSD(T) 1.0% on 14.", "Vertical affinities and the other thresholds have no check of their own."], "check_of_the_search": "120 of these molecules, of up to 25 atoms, were drawn at random and calculated again from other starts, with twice the search. Of 63 main-group ones, 59 kept their ionisation energies and adiabatic affinity within 0.05 eV (about 0.5% of an ionisation energy), and in 1 a value changed by over 0.2 eV or only one search found the ion. Of 57 with a transition metal, 54 kept their ionisation energies and adiabatic affinity within 0.05 eV (about 0.5% of an ionisation energy), and in none a value changed by over 0.2 eV or only one search found the ion.", "check_in_a_second_code": "Psi4 1.11 repeated ωB97M-V's single points for 56 small molecules drawn at random, from its own first guess and with no search for the electronic state. Of 99 adiabatic ionisation energies and affinities, 88 agree within 0.02 eV (about 0.2% of an ionisation energy, or 1% of an affinity), and 9 differ by over 0.1 eV. In 8 of those Psi4's total energies are the higher, as they would be if it stopped in a higher state. The median difference is 0.3 meV. ", "ionisation": {"vertical_ionisation_energy": {"eV": {"ωB97M-V": 9.9, "PBE0-D3(BJ)": 9.75, "r²SCAN-D4": 9.66, "B2GP-PLYP-D3(BJ)": 9.91, "CCSD(T)": 9.95}, "agreement": "They agree on its sign, and span 0.29 eV (3% of ωB97M-V's).", "of_which_eV": {"spin–orbit": 0.0}}, "adiabatic_ionisation_energy": {"eV": {"ωB97M-V": 8.98, "PBE0-D3(BJ)": 8.82, "r²SCAN-D4": 8.73, "B2GP-PLYP-D3(BJ)": 8.99, "CCSD(T)": 9.09}, "agreement": "They agree on its sign, and span 0.36 eV (4% of ωB97M-V's).", "of_which_eV": {"zero-point": -0.08, "spin–orbit": 0.0}}, "the_ion's_relaxation_from_the_neutral's_structure_in_ωB97M-V_eV": -0.83, "the_orbital_that_is_emptied_in_ωB97M-V": {"percent_on": {"N 2p": 65, "H 1s": 18, "N 2s": 9, "C 2p": 6}, "rms_radius_Å": 1.4, "without_that_electron_it_is_a": "doublet"}}, "attachment": {"notes": ["At the neutral's structure, MeN=CH2⁻ isn't bound in these calculations, so no vertical affinity is given.", "No form of MeN=CH2⁻ was found that holds its electron and lies less than 1 eV above MeN=CH2, in ωB97X-D3(BJ) and without zero-point energy."]}, "breaking": {"a_threshold_is": "The least energy that an electron has to bring, for two parts at rest in their lowest forms. An ion can appear later than that, since no barrier or rate of breaking is calculated, and attachment happens only at the molecule's resonances, which aren't calculated either. A negative threshold means that the step gives out energy. To break a bond into neutrals or an ion pair, an electron usually has to excite the molecule first, which can take several eV more than the energy given. Only the breaks that are listed were calculated, and another, such as one within a ligand or the loss of H2 or HX, may need less.", "breaks": [{"parts": [{"species": "H2CN", "name": "methaniminyl radical", "spins": {"H2CN": "doublet", "H2CN⁺": "singlet", "H2CN⁻": "singlet"}, "in_ωB97M-V_eV": {"adiabatic ionisation energy, to H2CN⁺ (rearranged)": 7.39, "adiabatic electron affinity": 0.49}, "notes": ["H2CN⁺ has 1 stretched or broken C–H bond (2.15 Å) and 1 new N–H contact at a bonding distance (1.02 Å).", "In the search's def2-SVP, the lowest form with the neutral's bonds is a singlet 3.2 eV higher, which may not be a minimum."]}, {"species": "CH3", "name": "methyl radical", "spins": {"CH3": "doublet", "CH3⁺": "singlet", "CH3⁻": "singlet"}, "in_ωB97M-V_eV": {"adiabatic ionisation energy": 9.74, "adiabatic electron affinity": 0.05}}], "thresholds": [{"bond dissociation energy at 0 K": "MeN=CH2 → H2CN + CH3", "eV": {"ωB97M-V": 3.07, "PBE0-D3(BJ)": 3.01, "r²SCAN-D4": 2.75, "B2GP-PLYP-D3(BJ)": 3.01, "CCSD(T)": 3.04}, "agreement": "They agree on its sign, and span 0.32 eV (10% of ωB97M-V's).", "of_which_eV": {"zero-point": -0.36, "spin–orbit": 0.0}}, {"dissociative ionisation": "e⁻ + MeN=CH2 → H2CN⁺ (rearranged) + CH3 + 2 e⁻", "eV": {"ωB97M-V": 10.46, "PBE0-D3(BJ)": 10.6, "r²SCAN-D4": 10.42, "B2GP-PLYP-D3(BJ)": 10.34, "CCSD(T)": 10.41}, "agreement": "They agree on its sign, and span 0.26 eV (2% of ωB97M-V's).", "of_which_eV": {"zero-point": -0.29, "spin–orbit": 0.0}, "dissociation_energy_of_MeN=CH2⁺_into_these_in_ωB97M-V_eV": 1.48}, {"dissociative ionisation": "e⁻ + MeN=CH2 → H2CN + CH3⁺ + 2 e⁻", "eV": {"ωB97M-V": 12.81, "PBE0-D3(BJ)": 13.0, "r²SCAN-D4": 12.9, "B2GP-PLYP-D3(BJ)": 12.79, "CCSD(T)": 12.85}, "agreement": "They agree on its sign, and span 0.21 eV (2% of ωB97M-V's).", "of_which_eV": {"zero-point": -0.32, "spin–orbit": 0.0}, "dissociation_energy_of_MeN=CH2⁺_into_these_in_ωB97M-V_eV": 3.82}, {"dissociative attachment": "e⁻ + MeN=CH2 → H2CN⁻ + CH3", "eV": {"ωB97M-V": 2.58, "PBE0-D3(BJ)": 2.61, "r²SCAN-D4": 2.36, "B2GP-PLYP-D3(BJ)": 2.53, "CCSD(T)": 2.55}, "agreement": "They agree on its sign, and span 0.25 eV (10% of ωB97M-V's).", "of_which_eV": {"zero-point": -0.42, "spin–orbit": 0.0}}, {"dissociative attachment": "e⁻ + MeN=CH2 → H2CN + CH3⁻", "eV": {"ωB97M-V": 3.02, "PBE0-D3(BJ)": 3.08, "r²SCAN-D4": 2.88, "B2GP-PLYP-D3(BJ)": 3.06, "CCSD(T)": 2.99}, "agreement": "They agree on its sign, and span 0.20 eV (7% of ωB97M-V's).", "of_which_eV": {"zero-point": -0.39, "spin–orbit": 0.0}}, {"ion pair": "e⁻ + MeN=CH2 → H2CN⁺ (rearranged) + CH3⁻ + e⁻", "eV": {"ωB97M-V": 10.41, "PBE0-D3(BJ)": 10.68, "r²SCAN-D4": 10.55, "B2GP-PLYP-D3(BJ)": 10.39, "CCSD(T)": 10.35}, "agreement": "They agree on its sign, and span 0.33 eV (3% of ωB97M-V's).", "of_which_eV": {"zero-point": -0.32, "spin–orbit": 0.0}}]}, {"parts": [{"species": "CH2NCH2", "spins": {"CH2NCH2": "doublet", "CH2NCH2⁺": "singlet", "CH2NCH2⁻": "singlet"}, "in_ωB97M-V_eV": {"adiabatic ionisation energy": 6.8, "adiabatic electron affinity": 0.57}}, {"species": "H", "name": "hydrogen atom", "spins": {"H": "doublet", "H⁺": "singlet", "H⁻": "singlet"}, "in_ωB97M-V_eV": {"adiabatic ionisation energy": 13.45, "adiabatic electron affinity": 0.76}}], "thresholds": [{"bond dissociation energy at 0 K": "MeN=CH2 → CH2NCH2 + H", "eV": {"ωB97M-V": 3.72, "PBE0-D3(BJ)": 3.53, "r²SCAN-D4": 3.43, "B2GP-PLYP-D3(BJ)": 3.7, "CCSD(T)": 3.76}, "agreement": "They agree on its sign, and span 0.33 eV (9% of ωB97M-V's).", "of_which_eV": {"zero-point": -0.4, "spin–orbit": 0.0}}, {"dissociative ionisation": "e⁻ + MeN=CH2 → CH2NCH2⁺ + H + 2 e⁻", "eV": {"ωB97M-V": 10.51, "PBE0-D3(BJ)": 10.44, "r²SCAN-D4": 10.44, "B2GP-PLYP-D3(BJ)": 10.47, "CCSD(T)": 10.58}, "agreement": "They agree on its sign, and span 0.14 eV (1% of ωB97M-V's).", "of_which_eV": {"zero-point": -0.31, "spin–orbit": 0.0}, "dissociation_energy_of_MeN=CH2⁺_into_these_in_ωB97M-V_eV": 1.53}, {"dissociative ionisation": "e⁻ + MeN=CH2 → CH2NCH2 + H⁺ + 2 e⁻", "eV": {"ωB97M-V": 17.17, "PBE0-D3(BJ)": 17.17, "r²SCAN-D4": 17.04, "B2GP-PLYP-D3(BJ)": 17.28, "CCSD(T)": 17.36}, "agreement": "They agree on its sign, and span 0.32 eV (2% of ωB97M-V's).", "of_which_eV": {"zero-point": -0.4, "spin–orbit": 0.0}, "dissociation_energy_of_MeN=CH2⁺_into_these_in_ωB97M-V_eV": 8.18}, {"dissociative attachment": "e⁻ + MeN=CH2 → CH2NCH2⁻ + H", "eV": {"ωB97M-V": 3.14, "PBE0-D3(BJ)": 3.0, "r²SCAN-D4": 2.94, "B2GP-PLYP-D3(BJ)": 3.09, "CCSD(T)": 3.19}, "agreement": "They agree on its sign, and span 0.25 eV (8% of ωB97M-V's).", "of_which_eV": {"zero-point": -0.45, "spin–orbit": 0.0}}, {"dissociative attachment": "e⁻ + MeN=CH2 → CH2NCH2 + H⁻", "eV": {"ωB97M-V": 2.95, "PBE0-D3(BJ)": 2.95, "r²SCAN-D4": 2.76, "B2GP-PLYP-D3(BJ)": 3.19, "CCSD(T)": 3.04}, "agreement": "They agree on its sign, and span 0.43 eV (15% of ωB97M-V's).", "of_which_eV": {"zero-point": -0.4, "spin–orbit": 0.0}}, {"ion pair": "e⁻ + MeN=CH2 → CH2NCH2⁺ + H⁻ + e⁻", "eV": {"ωB97M-V": 9.75, "PBE0-D3(BJ)": 9.86, "r²SCAN-D4": 9.76, "B2GP-PLYP-D3(BJ)": 9.96, "CCSD(T)": 9.86}, "agreement": "They agree on its sign, and span 0.21 eV (2% of ωB97M-V's).", "of_which_eV": {"zero-point": -0.31, "spin–orbit": 0.0}}]}, {"parts": [{"species": "CH3NCH", "spins": {"CH3NCH": "doublet", "CH3NCH⁺": "singlet", "CH3NCH⁻": "singlet"}, "in_ωB97M-V_eV": {"adiabatic ionisation energy": 6.25, "adiabatic electron affinity": 0.57}}, {"species": "H", "name": "hydrogen atom", "spins": {"H": "doublet", "H⁺": "singlet", "H⁻": "singlet"}, "in_ωB97M-V_eV": {"adiabatic ionisation energy": 13.45, "adiabatic electron affinity": 0.76}}], "thresholds": [{"bond dissociation energy at 0 K": "MeN=CH2 → CH3NCH + H", "eV": {"ωB97M-V": 4.1, "PBE0-D3(BJ)": 3.98, "r²SCAN-D4": 3.93, "B2GP-PLYP-D3(BJ)": 4.0, "CCSD(T)": 4.11}, "agreement": "They agree on its sign, and span 0.18 eV (4% of ωB97M-V's).", "of_which_eV": {"zero-point": -0.36, "spin–orbit": 0.0}}, {"dissociative ionisation": "e⁻ + MeN=CH2 → CH3NCH⁺ + H + 2 e⁻", "eV": {"ωB97M-V": 10.35, "PBE0-D3(BJ)": 10.38, "r²SCAN-D4": 10.39, "B2GP-PLYP-D3(BJ)": 10.21, "CCSD(T)": 10.35}, "agreement": "They agree on its sign, and span 0.18 eV (2% of ωB97M-V's).", "of_which_eV": {"zero-point": -0.31, "spin–orbit": 0.0}, "dissociation_energy_of_MeN=CH2⁺_into_these_in_ωB97M-V_eV": 1.37}, {"dissociative ionisation": "e⁻ + MeN=CH2 → CH3NCH + H⁺ + 2 e⁻", "eV": {"ωB97M-V": 17.56, "PBE0-D3(BJ)": 17.61, "r²SCAN-D4": 17.54, "B2GP-PLYP-D3(BJ)": 17.58, "CCSD(T)": 17.71}, "agreement": "They agree on its sign, and span 0.17 eV (1% of ωB97M-V's).", "of_which_eV": {"zero-point": -0.36, "spin–orbit": 0.0}, "dissociation_energy_of_MeN=CH2⁺_into_these_in_ωB97M-V_eV": 8.57}, {"dissociative attachment": "e⁻ + MeN=CH2 → CH3NCH⁻ + H", "eV": {"ωB97M-V": 3.53, "PBE0-D3(BJ)": 3.57, "r²SCAN-D4": 3.54, "B2GP-PLYP-D3(BJ)": 3.57, "CCSD(T)": 3.54}, "agreement": "They agree on its sign, and span 0.04 eV (1% of ωB97M-V's).", "of_which_eV": {"zero-point": -0.41, "spin–orbit": 0.0}}, {"dissociative attachment": "e⁻ + MeN=CH2 → CH3NCH + H⁻", "eV": {"ωB97M-V": 3.34, "PBE0-D3(BJ)": 3.39, "r²SCAN-D4": 3.25, "B2GP-PLYP-D3(BJ)": 3.5, "CCSD(T)": 3.39}, "agreement": "They agree on its sign, and span 0.25 eV (7% of ωB97M-V's).", "of_which_eV": {"zero-point": -0.36, "spin–orbit": 0.0}}, {"ion pair": "e⁻ + MeN=CH2 → CH3NCH⁺ + H⁻ + e⁻", "eV": {"ωB97M-V": 9.59, "PBE0-D3(BJ)": 9.8, "r²SCAN-D4": 9.72, "B2GP-PLYP-D3(BJ)": 9.7, "CCSD(T)": 9.63}, "agreement": "They agree on its sign, and span 0.21 eV (2% of ωB97M-V's).", "of_which_eV": {"zero-point": -0.31, "spin–orbit": 0.0}}]}], "notes": ["In ωB97M-V the lowest dissociative ionisation here is e⁻ + MeN=CH2 → CH3NCH⁺ + H + 2 e⁻, at 10.35 eV. It's the lowest in the other methods too.", "In ωB97M-V the lowest dissociative attachment here is e⁻ + MeN=CH2 → H2CN⁻ + CH3, at 2.58 eV. It's the lowest in the other methods too."]}, "structures": [{"species": "MeN=CH2", "spin": "singlet", "in_ωB97X-D3(BJ)": {"parts": [{"part": "CH2", "count": 1, "distances_Å": {"C–H": [1.09, 1.099]}, "Hirshfeld_charge_e": 0.11}, {"part": "N", "count": 1, "distances_Å": {"C–N": [1.259, 1.451]}, "Hirshfeld_charge_e": -0.2}, {"part": "CH3", "count": 1, "distances_Å": {"C–H": [1.093, 1.093, 1.099]}, "Hirshfeld_charge_e": 0.09}], "zero_point_energy_eV": 1.871, "harmonic_wavenumbers_cm⁻¹": "208 491 702 994 1084 1131 1151 1254 1446 1486 1487 1517 1780 3012 3027 3110 3134 3164", "atoms_Å": "C 0.000 0.000 0.000; N -1.129 -0.420 -0.367; C -2.221 0.534 -0.404; H 0.188 1.044 0.288; H 0.842 -0.692 0.039; H -2.629 0.565 -1.417; H -1.924 1.549 -0.103; H -3.020 0.183 0.255"}}, {"species": "MeN=CH2⁺", "spin": "doublet", "⟨S²⟩_in_ωB97M-V": 0.76, "starts_relaxed": {"by the learned potential": 42, "by DFT": 8}, "in_ωB97X-D3(BJ)": {"parts": [{"part": "CH2", "count": 1, "distances_Å": {"C–H": [1.096, 1.1]}, "Hirshfeld_charge_e": 0.5, "Hirshfeld_spin": 0.15}, {"part": "N", "count": 1, "distances_Å": {"C–N": [1.232, 1.417]}, "Hirshfeld_charge_e": 0.1, "Hirshfeld_spin": 0.69}, {"part": "CH3", "count": 1, "distances_Å": {"C–H": [1.091, 1.091, 1.102]}, "Hirshfeld_charge_e": 0.41, "Hirshfeld_spin": 0.16}], "zero_point_energy_eV": 1.79, "harmonic_wavenumbers_cm⁻¹": "132 230 349 879 976 1062 1115 1133 1399 1402 1415 1464 1850 3003 3022 3129 3134 3182", "atoms_Å": "C 0.000 0.000 0.000; N -1.136 0.000 -0.477; C -2.336 0.580 -0.958; H 0.499 0.949 0.247; H 0.520 -0.947 0.181; H -2.469 0.305 -2.006; H -2.230 1.672 -0.869; H -3.169 0.238 -0.342"}}], "run_times": ["ωB97X-D3(BJ) relaxations of a neutral species, with its vibrations, and its single points in four functionals and with spin–orbit coupling, and its ions at that structure, its Hartree–Fock orbitals and its dipole in small fields, in PySCF, 6 runs (1 to 8 atoms): 6 to 257 s each on 4 vCPUs (AMD EPYC, Intel Xeon).", "CCSD(T) in a quadruple-zeta basis, in PySCF, 17 runs (1 to 8 atoms): 4 to 88 s each on 4 vCPUs (AMD EPYC, Intel Xeon).", "search over the ions' shapes, conformers and spins, with the learned potential OrbMol-v2, 5 runs (4 to 8 atoms): 20 to 47 s each on 4 vCPUs (AMD EPYC).", "ωB97X-D3(BJ) relaxations of a cation, with its vibrations, and its single points in four functionals and with spin–orbit coupling, in PySCF, 6 runs (1 to 8 atoms): 4 to 303 s each on 4 vCPUs (AMD EPYC, Intel Xeon).", "ωB97X-D3(BJ) relaxations of an anion, in PySCF (8 atoms): 88 s on 4 vCPUs (AMD EPYC).", "search over shapes, conformers and spins, with the learned potential OrbMol-v2, 3 runs (4 to 7 atoms): 9 to 26 s each on 4 vCPUs (AMD EPYC, Intel Xeon).", "ωB97X-D3(BJ) relaxations of an anion, with its vibrations, and its single points in four functionals and with spin–orbit coupling, in PySCF, 5 runs (1 to 7 atoms): 4 to 165 s each on 4 vCPUs (AMD EPYC, Intel Xeon)."]}